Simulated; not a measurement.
{"formula": "Nb2Pd8Ge", "space_group": "Immm", "property": "plasma frequency and Fermi velocity", "method": {"name": "r²SCAN", "program": "The DFT code and BoltzTraP2 26.3.1", "known_error": "In our tests on 28 metals, its plasma frequencies missed the measured ones by 13% in the median and were mostly too high, most of all in the magnets Fe and FeSn, at 1.7 and 2.6 times the measured."}, "notes": ["BoltzTraP2 interpolated the bands from 503 irreducible k-points. The sums over the Fermi surface are at 300 K, without spin–orbit coupling. The plasma frequency is Drude's, unscreened. All electrons are taken to have one mean free path λ, which isn't calculated. Correlations that make electrons heavier are left out."], "structure": {"cell": {"a": 4.562, "b": 5.629, "c": 13.437}, "sites": [["Nb", "4i", 0, 0, 0.1903], ["Pd", "4g", 0, 0.2456, 0], ["Pd", "4j", 0.5, 0, 0.3131], ["Pd", "8l", 0, 0.2632, 0.3632], ["Ge", "2c", 0.5, 0.5, 0]], "relaxed_in": "r²SCAN", "starting_structure": "a calculated one from the Alexandria database"}, "values": {"plasma_frequency_eV": 3.23, "rms_fermi_velocity_1e5_m_per_s": 3.88, "resistivity_times_mean_free_path_1e-16_ohm_m2": 19.8, "lowest_plasma_frequency_eV": 1.6, "highest_plasma_frequency_eV": 4.56, "resistivity_times_mean_free_path_along_best_axis_1e-16_ohm_m2": 9.96, "resistivity_times_mean_free_path_along_worst_axis_1e-16_ohm_m2": 83.8}, "ground_state": {"method": "r²SCAN", "program": "dft", "energy_above_hull_meV_per_atom": 78, "magnetic_order": "none"}, "notes_on_the_results": {"notes": ["The plasma frequency is 4.56 eV along b, 2.80 along a and 1.60 along c, with a root mean square of 3.23. On their own k-mesh, these sums have 0.42 states per eV and atom at the Fermi level.", "The resistivity times λ is 9.96 × 10⁻¹⁶ Ω m² along b, 25.7 along a and 83.8 along c, with a harmonic mean of 19.8."]}, "run_times": {"this_property": ["r²SCAN single point with band energies, 5 runs (11 atoms, 240 k-points): from 10 s (bands at 79 k-points) to 33 s (bands at 320 k-points) on 16 vCPUs, summing to 1.8 min.", "BoltzTraP2, band interpolation and Boltzmann transport, 3 runs (11 atoms, 6 bands): from 3 s (79 irreducible k-points) to 5 s (503 irreducible k-points) on 4 vCPUs (Intel Xeon), summing to 13 s.", "Together these used 29 vCPU-minutes."]}}